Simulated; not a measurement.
{"formula": "BaNb7O9", "space_group": "P4/mmm", "property": "a calculation that gave no result", "of": {"calculation": "a search for hops in a learned potential", "settings": {"ion": "O", "by": "interstitial"}}, "method": {"name": "a search for hops in a learned potential, for the crystal as relaxed in r²SCAN", "program": "UPET 0.3.1, and the DFT code"}, "structure": {"cell": {"a": 4.201, "c": 12.443}, "sites": [["Ba", "1a", 0, 0, 0], ["Nb", "1d", 0.5, 0.5, 0.5], ["Nb", "2h", 0.5, 0.5, 0.1684], ["Nb", "4i", 0, 0.5, 0.3285], ["O", "1c", 0.5, 0.5, 0], ["O", "2e", 0, 0.5, 0.5], ["O", "2g", 0, 0, 0.3345], ["O", "4i", 0, 0.5, 0.1608]], "relaxed_in": "r²SCAN", "starting_structure": "a measured one from the Crystallography Open Database"}, "ground_state": {"method": "r²SCAN", "program": "dft", "energy_above_hull_meV_per_atom": 0, "magnetic_order": "none"}, "notes_on_the_results": {"notes": ["No barrier is given for interstitial O, since the search in the learned potential failed to reach the saddle of a hop that may decide the barrier, and a second search, in PET-OMat, gave no sound path either. So DFT had no sound path to calculate. The search ran in the learned potential PET-MAD, in a supercell of 68 atoms that repeats every 8.4 Å, with the crystal's lattice held. The interstitial and its saddles were then relaxed again in a cell of 272 atoms (16.8 Å), whose energies are given. In PET-MAD the perfect supercell is slightly unstable: relaxed from small random shifts, its atoms end up to 0.10 Å from their sites, and its energy falls by 3.0 meV per atom, or 0.21 eV in all. The hops are those of the distorted supercell, with one of each kind standing for the rest. The interstitial can rest in several forms. Form A is at (0.50, 0.50, 0.33), with 6 Nb at 2.20 to 2.32 Å and 12 O at 2.97 Å. Form B, which is 1.96 eV higher, is at (0.18, 0.18, 0.21), with 3 Nb at 1.98 to 2.03 Å and 1 Ba at 2.85 Å. Form C, which is 2.12 eV higher, is at (0.18, 0.18, 0.43), with 3 Nb at 1.99 Å and 3 O at 2.23 Å. Form D, which is 2.05 eV higher, is a pair of O atoms 2.22 Å apart that share one O1 site. Energies are counted from the interstitial's lowest form. The interstitial's lowest hops are one from form B to form B, in which 2 atoms move together, by 1.67 and 1.67 Å, with its saddle at 2.48 eV; one from form B to form B, in which 2 atoms move together, by 3.04 and 1.67 Å, at 2.83 eV; one from form A to form B, of 2.37 Å, at 3.06 eV; one from form C to form C, of 1.51 Å along a, at 3.07 eV; one from form C to form C, in which 2 atoms move together, by 1.75 and 1.75 Å, at 3.09 eV. Of 40 candidate hops, 25 were followed to a saddle. As the potential relaxes them, without DFT, the hops that it followed to a saddle cross the crystal along ⟨110⟩ at 2.48 eV, which is at best an upper limit. That figure doesn't count as a value. Halfway along, and roughly relaxed by the potential in the smaller cell, one hop whose saddle wasn't reached lies at 2.22 eV. The search broke down there, so that is no result. Its band had its highest image at 36.84 eV when given up, which is no result either. The search was then repeated with PET-OMat as the potential. As the potential relaxes them, without DFT, the hops that it followed to a saddle cross the crystal along ⟨110⟩ at 1.43 eV, which is at best an upper limit. That figure doesn't count as a value. Halfway along, and roughly relaxed by the potential in the smaller cell, one hop whose saddle wasn't reached lies at 0.94 eV. The search broke down there, so that is no result. Its band had its highest image at 37.99 eV when given up, which is no result either. Every barrier, place, length and energy here, but the perfect crystal's, comes from structures that the learned potential relaxed and DFT didn't. Fixed settings of the search for hops, unless a run says otherwise: BFGS relaxes the defect's forms to 0.015 eV/Å or for 150 steps, whichever comes first. Each hop is first relaxed halfway along, in up to 5 of the roomiest ways past the atoms in between. Only hops that may bear on a barrier, and a few more, get a band, by one of those ways. Another way gets one only if its middle lies below that band's top, so a lower way can be missed. A band starts with 5 to 9 images between its ends, and has springs of 1 eV/Å² and the improved tangent. FIRE moves it to 0.3 eV/Å or for 25 steps, and then, with its top image climbing and looser limits for the others, to 0.04 eV/Å or for 80 steps. A band that passes a resting place is split there. A top image that hasn't settled is then moved on its own, by BFGS. A hop is given up if its ends relax to other places, if over 0.12 eV/Å is left on its top image, or if an atom jumps over 2.2 Å between images. In a larger cell BFGS relaxes each form and saddle to 0.01 eV/Å or for 110 steps, with a saddle kept from moving along its band. Any band still running 120 minutes into the search is stopped, and so is any relaxation at 180 minutes. Within one search, any second potential only recalculates the energies, with no atom moved, and its figures aren't given here."]}, "run_times": {"this_calculation": ["The learned potential PET-MAD, relaxations and nudged elastic bands for an interstitial's hops, then single points of the smaller cell in PET-OMat (69 atoms, at least 25 paths, minima and saddles relaxed again with 273 atoms): 94 min on 16 vCPUs (AMD EPYC).", "The learned potential PET-OMat, relaxations and nudged elastic bands for an interstitial's hops, then single points of the smaller cell in PET-MAD (69 atoms, at least 24 paths, minima and saddles relaxed again with 273 atoms): 81 min on 16 vCPUs (Intel Xeon).", "Together these used 47 vCPU-hours."]}}